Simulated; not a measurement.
{"formula": "Ca2Co2RhIr2B4", "space_group": "Fmmm", "property": "magnetic ground state among collinear orders", "method": {"name": "r²SCAN", "program": "dft", "known_error": "On metals of V to Ni other than oxides and halides in our tests, it told rightly whether a magnet has a net moment or is an antiferromagnet in 82 of 96, made strong magnets' net moments 14% too large on average, and gave moments to 13 of 22 that have no magnetic order. Its competing phases and elements may have used any of our builds. Put on one zero, their energies agreed within 0.13 meV per atom in nine of ten, but about one magnetic run in fifty ended in another state."}, "notes": ["The values leave out spin–orbit coupling.", "r²SCAN puts the magnetic metals Cr, Fe and Co too low in energy beside many of their compounds, so one that has been made can seem unstable, most of all where that element is among its competing phases."], "structure": {"cell": {"a": 5.35, "b": 9.724, "c": 10.806}, "sites": [["Ca", "8i", 0, 0, 0.3547], ["Co", "8f", 0.25, 0.25, 0.25], ["Rh", "4a", 0, 0, 0], ["Ir", "8e", 0.25, 0.25, 0], ["B", "16m", 0, 0.1649, 0.1375]], "relaxed_in": "r²SCAN", "starting_structure": "a calculated one from the Open Quantum Materials Database"}, "values": {"magnetic_order": "none", "kind_of_order_is_decided_in_this_method": true, "net_moment_μB_per_formula_unit": 0.0}, "ground_state": {"method": "r²SCAN", "program": "dft", "energy_above_hull_meV_per_atom": 81}, "notes_on_the_results": {"notes": ["No lower state came from starting with parallel or opposed spins."]}}